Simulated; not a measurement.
{"formula": "RbCrUO6(NO3)", "space_group": "P2_1/c", "property": "band gap", "method": {"name": "HSE06, without phonons or spin–orbit coupling, but for the values that name the coupling", "program": "dft", "known_error": ""}, "notes": ["HSE06's band edges were sought on its k-mesh, at points where the ground state's bands lie at or near their edges, and where its own levels pointed to a narrower gap. So a place that symmetry doesn't fix is usually taken from those bands, and is only rough.", "The change that spin–orbit coupling makes to the gap is from HSE06 made self-consistent with it.", "HSE06's band edges weren't searched for again with the coupling, so its gap with that may really be narrower.", "Coordinates of k are in the reciprocal axes of the conventional cell."], "caution": "The crystal's structure or ground state is in some doubt; see the notes after the results.", "structure": {"cell": {"a": 10.018, "b": 7.366, "c": 14.31, "beta": 122.61}, "sites": [["Rb", "4e", 0.1747, 0.0657, 0.1812], ["Cr", "4e", 0.3652, 0.5719, 0.3173], ["U", "4e", 0.326, 0.7031, 0.047], ["N", "4e", 0.1354, 0.1275, 0.4404], ["O", "4e", 0.053, 0.2412, 0.8948], ["O", "4e", 0.1443, 0.6729, 0.4857], ["O", "4e", 0.1799, 0.0209, 0.3921], ["O", "4e", 0.1844, 0.0856, 0.5405], ["O", "4e", 0.2325, 0.0783, 0.7776], ["O", "4e", 0.33, 0.6954, 0.2089], ["O", "4e", 0.3634, 0.7059, 0.4093], ["O", "4e", 0.459, 0.5284, 0.6265], ["O", "4e", 0.4934, 0.0787, 0.3871]], "relaxed_in": "r²SCAN", "starting_structure": "a calculated one from the Materials Project"}, "values": {"band_gap_eV": 3.94, "gap_type": "indirect", "valence_top_at": "Γ", "conduction_bottom_at": "near k = (0, 0.39, 0)", "least_direct_gap_eV": 3.98, "least_direct_gap_at": "near k = (0, 0.21, 0)", "band_gap_with_spin_orbit_eV": 3.81, "least_direct_gap_with_spin_orbit_eV": 3.84}, "ground_state": {"method": "r²SCAN", "program": "dft", "energy_above_hull_meV_per_atom": 0, "band_gap_eV": 2.48, "band_gap_with_spin_orbit_eV": 2.24, "magnetic_order": "none"}, "notes_on_the_results": {"notes": ["A uranyl group also absorbs light from about 2.5 eV (Skrodzki et al., 2018, Sci. Rep. 8, 11629), by an excitation within the group, which a band gap leaves out.", "The remaining notes are on the crystal's structure and ground state.", "The ground state's band edges weren't searched for again with spin–orbit coupling, so its gap with that may be too wide."]}, "run_times": {"this_property": ["HSE06 single point with band energies, 2 runs (52 atoms): 4.6 min (9 k-points, bands at 3 k-points) and 10 min (12 k-points, bands at 8 k-points) on 32 vCPUs (AMD EPYC).", "HSE06+SOC single point with band energies (52 atoms, 9 k-points, bands at 3 k-points): 52 min on 32 vCPUs (Intel Xeon).", "Together these used 36 vCPU-hours."]}}